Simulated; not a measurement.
{"step": "BOH* → OH* + B*", "face": "Mo(110)", "about": "Part of a network of reactions for the thermal atomic layer deposition of Mo on itself. The slab was cut from the crystal at rev-vdW-DF2's lattice (a = 3.149 Å), and is 6.7 Å thick, with its lowest 50% of atoms held. In rev-vdW-DF2's tests of this slab with Cl, CO and an adatom, a finer k-mesh than the energies' moved an energy of adsorption by up to 0.03 eV (1.5%), a wider cell (where the site was the same) by 0.02 eV (0.8%), and more held layers by 0.02 eV (0.9%), where the percentages are of those energies' mean size. ", "method": "Plane-wave PAW DFT in our DFT code. rev-vdW-DF2 made the structures and vibrations, from starts that learned potentials proposed, and r²SCAN+rVV10, optB88-vdW and RPBE are single points on those structures. optB88-vdW is close kin to rev-vdW-DF2, so their agreement shows little, and RPBE has no dispersion, so it binds large fragments too weakly. A star marks what is adsorbed. Each fragment is alone in its cell on a clean face, where a film that grows is crowded and rough. Energies are electronic, with no zero-point energy unless they say so. The slab is Mo64, with its lowest 32 atoms held, in a cell of 1.12 nm² by 22.5 Å, with a dipole correction. Its k-mesh is 2×2 shifted for structures and 3×3 for energies, which are extrapolated from a Gaussian smearing of 0.2 eV. Each energy had a search for lower electronic states. rev-vdW-DF2's also tested for a magnet, and the other methods have spin only where it found one. Wavenumbers are with the slab held still, so by the reduced mass the stretch of a bond to one of its atoms is too low, by up to about half where that atom is much the lighter. Reactants and products are each at their lowest found, and apart, from runs that aren't among those timed here. Atoms count as bonded within 1.22 times the sum of their covalent radii plus 0.1 Å, and hollows of different stacking aren't told apart.", "search": "The learned potential PET-MAD began 18 scans and 40 guesses with the bonds half made, and refined the lowest, which it also tried at 24 other places. Another learned potential climbed from 32 copies of the lowest tops. DFT tried 4 of the lowest paths, and a lower one may exist. Moves between sites and conformers are taken to be faster than the step. One calculator jumped between all these structures, which is the likely cause of any warning on its trajectory's energy.", "known_errors": ["Against 15 barriers of small molecules on Ru, Rh, Ir and NiAl, derived from measurements (three are those of functionals that match molecular beams, one of them RPBE), the mean absolute error was 0.41 eV (46% of the mean size) in rev-vdW-DF2, 0.50 (55%) in r²SCAN+rVV10, 0.35 (39%) in optB88-vdW and 0.16 (18%) in RPBE. On average rev-vdW-DF2 put the 7 from the gas 0.56 eV (77%) too low, the 5 splittings on the surface 0.29 eV (31%) too low and the 3 recombinations 0.28 eV (22%) too high. In rev-vdW-DF2, 29 differences between them of over 0.2 eV (0.87 on average) were 58% off, and 86% had the right sign. So rev-vdW-DF2 missed our pass mark (0.2 eV and 25%, with differences under 50% off and 85% right in sign). RPBE met it. Trends between faces are barely tested. No measured case had a halogen, a precursor or a large ligand, or was on Mo or a silicide.", "A random 162 steps were searched again on PET-MAD alone, about three times as hard and from another seed. In rev-vdW-DF2 its top was over 0.1 eV lower (about 14% of a typical barrier) in 24, and that much higher in 11. Only 10 of the lower ones were converged saddles that lead to the products, and those were at most 0.5 eV lower.", "As a test of the program alone, VASP made r²SCAN+rVV10 single points on the same structures for 1099 steps of smaller fragments without spin. Its barriers differed from our DFT code's by a mean 0.004 eV (0.6% of their mean size), and by at most 0.03."], "outcome": "The top is a saddle that was converged on DFT's forces, with a negative curvature along its mode. DFT relaxations from its two sides gave the structures before and after it. Those could stop at 0.05 eV/Å, so either may be a shelf and no true minimum.", "top_above_the_reactants_eV": {"rev-vdW-DF2": 1.37, "r²SCAN+rVV10": 1.34, "optB88-vdW": 1.39, "RPBE": 1.63, "range": "0.29 eV, 20% of their mean size (0.05 eV without RPBE)"}, "reaction_energy_eV": {"rev-vdW-DF2": 0.03, "r²SCAN+rVV10": -0.14, "optB88-vdW": 0.03, "RPBE": 0.3, "range": "0.44 eV, 352% of their mean size (0.17 eV without RPBE)", "signs": "differ, but only by RPBE's"}, "rates": {"about": "By transition-state theory, at kT/h over the highest in free energy of the top and the two sides, with no tunnelling, diffusion or count of equivalent paths. Where two fragments meet, a constant is per site, and is to be multiplied by both coverages. The adsorbate's atoms vibrate harmonically on a rigid slab, with imaginary modes and those under 50 cm⁻¹ raised to that, which understates the entropy of what is loosely bound.", "°C": [200, 300, 400], "forward": {"rev-vdW-DF2_zero_point_change_to_the_top_eV": -0.04, "rev-vdW-DF2_prefactor_over_the_top_at_300_°C_per_s": "7.6e+11", "log10_rate_constant_per_s": {"rev-vdW-DF2": [-2.4, 0.1, 1.9], "r²SCAN+rVV10": [-2.0, 0.4, 2.1], "optB88-vdW": [-2.6, 0.0, 1.7], "RPBE": [-5.1, -2.2, -0.1], "range": [3.1, 2.6, 2.2], "range_without_RPBE": [0.6, 0.4, 0.4]}}, "backward": {"rev-vdW-DF2_zero_point_change_to_the_top_eV": -0.05, "rev-vdW-DF2_prefactor_over_the_top_at_300_°C_per_s": "1.3e+13", "log10_rate_constant_per_s": {"rev-vdW-DF2": [-0.8, 1.7, 3.4], "r²SCAN+rVV10": [-2.2, 0.5, 2.4], "optB88-vdW": [-1.0, 1.5, 3.3], "RPBE": [-0.7, 1.8, 3.5], "range": [1.5, 1.3, 1.1], "range_without_RPBE": [1.4, 1.2, 1.0]}}}, "in_rev-vdW-DF2": {"apart": {"BOH*": "B to 4 Mo", "B*": "B to 4 Mo", "OH*": "O to 3 Mo"}, "along_the_path": {"before": {"eV_against_the_top_on_the_structures_mesh": -1.37, "parting_B1–O2_Å": 1.36, "bonded": "B to 4 Mo"}, "top": {"eV_against_the_top_on_the_structures_mesh": 0.0, "parting_B1–O2_Å": 2.0, "bonded": "B to 4 Mo; O to 2 Mo"}, "after": {"eV_against_the_top_on_the_structures_mesh": -0.75, "parting_B1–O2_Å": 2.79, "bonded": "B to 4 Mo; O to 3 Mo"}}, "at_the_top": {"bonds_to_the_slab_Å": {"B1–Mo(s)": [2.08, 2.16, 2.36, 2.67], "O2–Mo(s)": [2.2, 2.24]}, "own_bonds_Å": {"O2–H3": 0.97}, "bader_charge_e": -1.04, "bader_charges_e": {"B1": -0.43, "O2": -1.19, "H3": 0.59}, "work_function_eV": {"clean": 4.84, "with_it": 4.55}, "d_band_centre_of_the_bonded_atoms_when_clean_eV": -0.21, "largest_move_of_a_slab_atom_Å": 0.15, "wavenumbers_cm-1": "403i 187 221 325 406 456 544 584 3623", "structure_Å": "B1 0.00 0.00 1.27; O2 1.94 0.25 1.67; H3 1.99 0.41 2.63; Mo(s) -0.79 -1.43 -0.01; Mo(s) -1.63 1.24 0.11; Mo(s) 2.00 -1.35 0.11; Mo(s) 1.07 1.39 0.00"}}, "run_times": ["a search for a fragment's poses with the learned potential PET-MAD (67 atoms): 106 s on 16 vCPUs (Intel Xeon).", "a search for a step's saddles with the learned potential PET-MAD (67 atoms): 351 s on 16 vCPUs (AMD EPYC).", "rev-vdW-DF2 search for a saddle and its ends in our DFT code, with the learned potential PET-MAD choosing the steps, 2 runs (67 atoms): 608 to 882 s each on 16 vCPUs (AMD EPYC).", "rev-vdW-DF2 relaxation of a slab in our DFT code (64 atoms): 29 s on 16 vCPUs (AMD EPYC).", "rev-vdW-DF2 single point on a slab in our DFT code, with a search for lower electronic states, 3 runs (64 to 67 atoms): 19 to 288 s each on 16 vCPUs (AMD EPYC).", "r²SCAN+rVV10 single point on a slab in our DFT code, with a search for lower electronic states, 2 runs (64 to 67 atoms): 123 to 162 s each on 16 vCPUs (AMD EPYC).", "optB88-vdW single point on a slab in our DFT code, with a search for lower electronic states, 2 runs (64 to 67 atoms): 37 to 58 s each on 16 vCPUs (AMD EPYC).", "RPBE single point on a slab in our DFT code, with a search for lower electronic states, 2 runs (64 to 67 atoms): 32 to 50 s each on 16 vCPUs (AMD EPYC).", "searches for saddles and their ends with a learned potential, and not DFT (67 atoms): 21 s on one shared H100.", "rev-vdW-DF2 force constants of an adsorbate by finite differences in our DFT code (67 atoms): 323 s on 16 vCPUs (AMD EPYC)."]}